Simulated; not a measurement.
{"formula": "SrLa3Mn3CrO12", "space_group": "R3", "property": "lattice thermal conductivity", "of": {"temperature_K": 600}, "method": {"name": "the phonons' Boltzmann equation with three-phonon, four-phonon and isotope scattering but none by spins, and wave-like tunnelling between branches, on forces from r²SCAN+U", "program": "The DFT code, phono3py 4.13 and FourPhonon 1.3, with our own scripts for the force constants", "known_error": "In our test of r²SCAN near 300 K on 7 crystals with such strongly damped phonons, it was typically a factor of 1.4 from the measured value, and mostly too low. None of those was a metal or a magnet, or held hydrogen."}, "notes": ["The crystal is taken as perfectly ordered, and any mixing of its elements on one kind of site, as in a solid solution, would usually lower the conductivity, and greatly if their masses differ widely.", "The conductivity is a mean over directions, for the perfect lattice as it is at 0 K, whether or not that survives to this temperature.", "The force constants were fitted to the forces in 92 randomly displaced supercells, with Born charges found by perturbation theory with PBEsol+U, on the crystal as relaxed in that, with a U of 2.8 eV on Cr and 3.9 eV on Mn.", "The forces are those of the ferrimagnetic state that was calculated, at 0 K. Heat that the spins carry is left out, and so is their scattering of phonons. That scattering would lower the lattice's part, above all where the spins are disordered. In our test at 300 K, MnF₂, MnO and MnTe, and NiO and Fe₂O₃ with a U, came out at 0.7 to 1.4 times their measured conductivities, but Cr₂O₃ at 3.4 times.", "The strongest bonds set the cubic forces' share, which says little of a loosely held atom.", "The carriers' medians are weighted by the heat that each mode carries, and that of the free path needn't be the product of the other two. These medians follow whichever modes still carry the heat, so more scattering can raise them.", "Branches are counted from the lowest at each wavevector.", "The phonons' mesh has 441 wavevectors, and a listed mode's share of the heat is that of all its equivalent wavevectors together. The modes nearest Γ also stand for the longer waves that the mesh misses, so their shares, and those of the lowest frequencies, depend on the mesh. The four-phonon rates are sampled at random, so the lifetime and share of a mode that is scattered mostly that way can be far off.", "Tunnelling between branches is in the conductivity, and is left out of the shares of the heat and of the medians.", "An element's sites are numbered in the order in which the structure lists them.", "The heat capacity and the diffusivity too are the vibrations' alone.", "Wavevectors q are in the reciprocal axes of the conventional cell.", "The remaining notes are on the crystal's structure and ground state.", "In our tests on oxides, the gap in r²SCAN with a U missed measured ones by 0.5 eV on average, and was about as often too wide as too narrow.", "r²SCAN+U can choose the wrong magnetic order, or give one to a crystal that really has none."], "caution": "Some of these results are doubtful; see the notes after them.", "values": {"conductivity_W_per_m_K": 1.5, "conductivity_by_axis_W_per_m_K": {"a": 1.5, "b": 1.5, "c": 1.6}, "isotopically_pure_conductivity_W_per_m_K": 1.5, "conductivity_in_100_nm_grains_W_per_m_K": 1.5, "conductivity_by_axis_within_one_100_nm_grain_W_per_m_K": {"a": 1.5, "b": 1.5, "c": 1.5}, "frequency_below_which_heat_is_carried_in_100_nm_grains_cm-1": {"50%": 106, "90%": 443}, "percent_of_heat_by_the_lowest_three_branches_in_100_nm_grains": 40, "lattice_thermal_diffusivity_mm2_per_s": 0.46, "isochoric_heat_capacity_MJ_per_m3_K": 3.33, "heat_carriers": {"median_free_path_nm": 0.86, "median_speed_km_per_s": 2.2, "median_lifetime_ps": 0.4, "percent_of_heat_capacity_that_carries_half_the_heat": 4.0}, "frequency_below_which_heat_is_carried_cm-1": {"50%": 101, "90%": 440}, "percent_of_heat_by_frequency_cm-1": {"0 to 100": 50, "100 to 200": 13, "200 to 300": 18, "300 to 400": 8, "400 to 500": 7, "500 to 600": 5, "over 600": 1}, "percent_of_heat_by_branch": {"1": 13, "2": 21, "3": 6, "4": 5, "5": 3, "6": 1, "7 to 60": 50}, "modes_that_carry_the_most_heat": [{"branch": 3, "at": "q = (0, 0, 1/3)", "equivalent_wavevectors": 2, "frequency_cm-1": 29, "speed_km_per_s": 6.9, "lifetime_ps": 5.4, "percent_of_heat": 2.4}, {"branch": 2, "at": "q = (1/7, 0, 2/3)", "equivalent_wavevectors": 6, "frequency_cm-1": 49, "speed_km_per_s": 3.4, "lifetime_ps": 3.4, "percent_of_heat": 2.2}, {"branch": 2, "at": "q = (1/7, 0, 0)", "equivalent_wavevectors": 6, "frequency_cm-1": 33, "speed_km_per_s": 3.8, "lifetime_ps": 1.7, "percent_of_heat": 2.1}, {"branch": 2, "at": "q = (1/7, 0, 1/3)", "equivalent_wavevectors": 6, "frequency_cm-1": 41, "speed_km_per_s": 3.6, "lifetime_ps": 2.2, "percent_of_heat": 2.0}, {"branch": 1, "at": "q = (0, 1/7, 1/3)", "equivalent_wavevectors": 6, "frequency_cm-1": 32, "speed_km_per_s": 3.7, "lifetime_ps": 1.5, "percent_of_heat": 1.4}, {"branch": 2, "at": "q = (0, 1/7, 2/3)", "equivalent_wavevectors": 6, "frequency_cm-1": 45, "speed_km_per_s": 3.5, "lifetime_ps": 2.1, "percent_of_heat": 1.4}, {"branch": 1, "at": "q = (1/7, 0, 0)", "equivalent_wavevectors": 6, "frequency_cm-1": 30, "speed_km_per_s": 3.8, "lifetime_ps": 1.1, "percent_of_heat": 1.4}, {"branch": 2, "at": "q = (1/7, 0, 1)", "equivalent_wavevectors": 6, "frequency_cm-1": 58, "speed_km_per_s": 3.2, "lifetime_ps": 2.9, "percent_of_heat": 1.3}], "heat_capacity_weighted_anharmonic_linewidth_percent_of_frequency": 7.3, "cubic_forces_at_classical_thermal_displacements_percent_of_harmonic": 21, "four_phonon_percent_of_heat_carrying_phonons_scattering": 26, "tunnelling_percent_of_conductivity": 59}, "structure": {"cell": {"a": 5.517, "c": 26.697}, "sites": [["Sr", "3a", 0, 0, 0.0002], ["La", "3a", 0, 0, 0.252], ["La", "3a", 0, 0, 0.4993], ["La", "3a", 0, 0, 0.7481], ["Mn", "3a", 0, 0, 0.3752], ["Mn", "3a", 0, 0, 0.6252], ["Mn", "3a", 0, 0, 0.8744], ["Cr", "3a", 0, 0, 0.1249], ["O", "9b", 0.0033, 0.5577, 0.4999], ["O", "9b", 0.0103, 0.5451, 0.0012], ["O", "9b", 0.114, 0.3405, 0.085], ["O", "9b", 0.1169, 0.3399, 0.5806]], "relaxed_in": "r²SCAN+U (U = 1.7 eV on Mn and 1 eV on Cr)", "starting_structure": "a calculated one from the Alexandria database"}, "ground_state": {"method": "r²SCAN+U", "program": "dft", "energy_above_hull_meV_per_atom": 9, "magnetic_order": "ferrimagnetic"}, "notes_on_the_results": {"notes": ["The conductivity would be 18% higher without four-phonon scattering, and 1% lower in the relaxation-time approximation.", "Our own correction for the longest sound waves, which phono3py's mesh samples poorly, gives 2% of the conductivity.", "The grains' walls are taken to scatter every phonon. The conductivity in grains includes 0.89 W/(m K) of tunnelling, which was calculated again with the walls' scattering added to the modes' widths. The values by axis within one grain include tunnelling.", "Tunnelling isn't calculated again for the mean values without four-phonon scattering and with one isotope of each element, but is held at 0.89 W/(m K).", "By the fitted force constants, the lowest optical mode at Γ is 43 cm⁻¹, with 87% of its kinetic energy on O (35% on O1 and 20% on O2) and 11% on La; and the lowest mode of the waves that double the cell, at q = (0, 0, 3/2), is 60 cm⁻¹, moving the atoms mostly perpendicular to c, with 56% of its kinetic energy on La (30% on La2 and 20% on La3) and 23% on O (12% on O1). A mode can be low because its atoms are heavy, so these shares needn't show which atom is held most loosely.", "At 600 K its phonons are strongly damped. Heat then also shifts their frequencies, which is left out, and can change the value by a third or more.", "A separate calculation of its harmonic spectrum, by frozen waves, found no imaginary mode at its own wavevectors."]}, "run_times": {"this_property": ["Drawing of randomly displaced supercells: 3 s on 4 vCPUs (AMD EPYC).", "r²SCAN+U single point, 96 runs (spin-polarised): from 21 s (60 atoms, 2×2×2 k-mesh) to 2.4 min (100 atoms, 18 k-points) on 16 vCPUs, summing to 86 min.", "PBEsol+U single point, 3 runs (20 atoms, spin-polarised): from 14 s (25 k-points, light settings) to 24 s (49 k-points) on 4 vCPUs (AMD EPYC), summing to 53 s.", "PBEsol+U single point, 2 runs (20 atoms, spin-polarised): 21 s (196 k-points) and 23 s (200 k-points) on 16 vCPUs (AMD EPYC).", "PBEsol+U relaxation (20 atoms, 81 k-points, spin-polarised, 7 steps): 26 s on 16 vCPUs (AMD EPYC).", "PBEsol+U search for the lowest filling of the orbitals (20 atoms, 16 k-points, spin-polarised, light settings): 31 s on 4 vCPUs (AMD EPYC).", "PBEsol+U single point with band energies, 3 runs (20 atoms, 196 k-points, spin-polarised): from 32 s (bands at 45 k-points) to 38 s (bands at 101 k-points) on 16 vCPUs (AMD EPYC), summing to 1.8 min.", "PBEsol+U DFPT permittivity and Born charges with their ground state (20 atoms, 196 k-points, further k-points of its own for the field's response, spin-polarised): 3.1 min on 16 vCPUs (AMD EPYC).", "phono3py and FourPhonon, phonon Boltzmann transport with three-phonon scattering and randomly sampled four-phonon processes, after a fit of force constants to given forces (20 atoms, 441 three-phonon q-points): 11 min on 16 vCPUs (AMD EPYC).", "Together these used 28 vCPU-hours."]}}